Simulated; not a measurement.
{"material": "amorphous SiO₂/largely crystalline HfO₂ with an oxide layer of 50% Eu and 50% Rb", "family": "dipole layers between amorphous silica and largely crystalline hafnia", "design": {"dopant": "Eu", "codopant": "Rb", "share": 50}, "added_cations_1e14_per_cm2": {"Eu": 3.63, "Rb": 3.63}, "method": "Learned potentials made this structure. NEP89 quenched the two films, and PET-MAD relaxed them, and then, with every mass set to 25 u, melted the middle of the stack at 5000 K, held it at 3200 K for 4.5 ps, cooled it to 1400 K in 9 ps and then to 100 K, and relaxed it. r²SCAN in VASP at 420 eV (PAW, Γ point, dipole correction) then relaxed it for up to 12 steps, towards 0.12 eV/Å. Atoms tagged 0 stayed where the potentials put them, and those tagged 2 moved as one body. A threshold shift is the vacuum step of a blank, which is the same stack with a layer of HfO₂, less this stack's. The learned potential is poor for open 4f shells, so it melted Y in place of Eu, and only the DFT relaxation tells the two apart. There Eu is trivalent, with its 4f electrons held in the core, so their levels are left out of the gap. Our DFT code has no PAW file of Eu, Gd or Yb with 4f in the core, so VASP calculated these cells. The undoped ones are our DFT code's.", "check_against_measurements": "This method missed its check: for six elements, differences between mean shifts were 0.32 V off, where 0.25 was allowed and predicting no change gives 0.44. That supports a large change's direction, and not its size. The other quantities are unchecked. No measured shift was compared for Eu. No measured shift was compared for Rb.", "limits": "There is no silicon channel, gate metal or fixed charge, and the layer was put at the interface by hand. The potentials have no explicit long-range electrostatics. PET-MAD's energies favour large dipoles more than r²SCAN's do, so it probably exaggerates differences between layers. The slab's free faces can set its gap. The melt's height is fixed by an assumed volume for each oxide, which the added thickness mostly repeats.", "note": "This is one small glass. Its step scatters from glass to glass by 0.6 to 1.2 V, depending on the layer, so only the mean of many is a prediction. A state's shares are of its weight inside VASP's PAW spheres, and another division would give other shares.", "zero_of_the_shifts": "The blank only adds HfO₂ to HfO₂, which should shift nothing, yet its vacuum step lies 0.26 ± 0.05 V from that of the stack with no layer, for an unknown cause. So the zero of these shifts is unsure by about that much, and those from the blank were mostly more negative than the measured ones.", "threshold_shift_of_all_cells_V": {"mean": -1.35, "standard_error": 0.097, "cells": 124, "mean_from_the_stack_with_no_layer": -1.085}, "r2SCAN": {"vacuum_step_hafnia_less_silica_eV": 0.065, "slab_gap_eV": 3.764, "highest_filled_state_shares": {"O": 0.95, "Si": 0.0, "Hf": 0.05, "Rb": 0.0, "Eu": 0.01}, "lowest_empty_state_shares": {"O": 0.46, "Si": 0.16, "Hf": 0.06, "Rb": 0.1, "Eu": 0.22}, "threshold_shift_V": -2.064, "largest_force_left_eV_per_angstrom": 0.083, "dopants": {"Eu": {"effective_coordination_number": 5.62, "oxygen_bond_angstrom": 2.323, "share_of_its_oxygens_on_Si": 0.33, "share_of_its_oxygens_on_Hf": 0.67}, "Rb": {"effective_coordination_number": 4.6, "oxygen_bond_angstrom": 2.938, "share_of_its_oxygens_on_Si": 0.53, "share_of_its_oxygens_on_Hf": 0.47}}, "Si_O_Si_bridges": 45, "oxygens_on_one_Si": 6, "O_O_bonds": 0}, "HSE06_on_that_structure": {"slab_gap_eV": 4.632}, "structure_from_the_learned_potentials": {"cell_angstrom": [10.5, 10.5, 29.0], "elements": "O O O O Si O O Si O O O Si O O Si O O Si O O O O O O O O O O Si O Si O Si O O Si O Si O O O O Si O Si O O Si O O Si Si Si O O Si O O O O O Si Si O Si Si O Si Si Si O O O O O O O O O O O Hf Hf O Hf Hf O O O O O O O O O O O O O Hf O Hf O Hf O O O Hf O O O O Hf O O O O O Hf O Hf O Hf Hf Hf Hf Hf Hf Hf Hf O O O Hf Hf O O Hf O O O Hf O Hf Rb Rb O O O O Rb Eu Eu O O O Eu Rb O Eu", "tags": "1011110101001111001100110100100110001000100101010101011100000001010010011121111122212121112221212222221212111222111122121121111121221222222211121111111111111111", "positions_angstrom": [[1.13, 2.044, 9.652], [8.316, 8.392, 5.301], [7.249, 2.16, 12.205], [1.756, 0.357, 12.088], [4.579, 3.958, 13.511], [8.24, 4.682, 12.485], [6.318, 6.711, 5.122], [7.678, 3.336, 13.318], [1.421, 1.264, 5.376], [6.622, 0.717, 10.056], [6.534, 1.057, 5.801], [5.37, 5.598, 5.814], [4.73, 9.332, 10.195], [4.313, 5.1, 9.446], [8.72, 8.777, 11.345], [4.497, 4.288, 11.857], [9.181, 1.003, 5.442], [1.27, 0.757, 8.673], [8.639, 2.799, 14.434], [7.915, 10.051, 12.018], [0.269, 9.429, 5.577], [5.67, 9.144, 5.609], [8.214, 7.384, 12.029], [3.307, 7.46, 8.96], [2.613, 5.385, 7.417], [6.575, 5.623, 10.775], [7.86, 4.992, 7.979], [8.038, 2.604, 7.159], [4.983, 5.481, 10.871], [3.978, 0.631, 5.577], [2.709, 4.539, 6.033], [9.087, 5.97, 10.123], [3.706, 8.095, 10.401], [3.137, 3.019, 6.33], [5.168, 0.045, 7.875], [8.206, 8.943, 8.201], [1.206, 9.943, 9.59], [0.126, 0.5, 5.96], [1.202, 4.577, 5.441], [2.591, 0.856, 7.746], [3.728, 2.578, 13.514], [9.595, 8.329, 7.623], [6.825, 8.054, 5.884], [4.434, 6.951, 11.308], [2.78, 1.459, 6.245], [4.077, 1.341, 10.144], [8.992, 4.563, 5.639], [8.049, 5.872, 11.394], [10.44, 6.802, 5.649], [9.273, 1.333, 10.742], [10.389, 5.257, 6.122], [1.264, 9.632, 11.194], [3.793, 6.082, 8.258], [10.313, 8.979, 11.636], [9.467, 3.558, 9.594], [7.742, 0.997, 11.197], [3.939, 5.173, 5.145], [8.042, 10.459, 7.636], [7.034, 8.044, 7.513], [0.086, 0.824, 7.572], [4.993, 6.322, 7.215], [9.786, 8.22, 6.007], [7.77, 4.099, 6.629], [8.279, 8.834, 9.794], [9.235, 4.966, 8.848], [5.108, 0.305, 9.504], [6.305, 4.276, 5.97], [5.329, 0.082, 6.252], [10.322, 2.592, 10.546], [7.97, 1.132, 6.524], [10.423, 5.112, 7.756], [2.406, 8.454, 11.309], [9.866, 5.131, 18.102], [9.859, 3.548, 20.195], [5.741, 7.06, 23.823], [9.896, 7.056, 20.101], [7.118, 7.054, 19.711], [7.191, 9.19, 18.009], [4.63, 0.041, 20.223], [6.438, 10.258, 15.375], [8.503, 1.808, 22.061], [1.783, 8.805, 23.45], [4.37, 0.056, 22.35], [1.834, 0.051, 19.9], [9.617, 3.558, 22.35], [6.062, 5.286, 19.755], [5.782, 5.303, 21.867], [9.86, 1.804, 18.201], [2.176, 8.772, 18.118], [7.238, 4.954, 17.943], [8.183, 7.054, 23.876], [2.931, 0.056, 23.874], [3.254, 5.306, 22.062], [4.377, 3.487, 16.538], [0.49, 7.058, 23.822], [1.875, 3.584, 19.887], [5.741, 3.556, 23.825], [0.533, 8.804, 21.865], [2.931, 3.556, 23.878], [1.783, 5.306, 23.45], [8.182, 0.055, 23.874], [7.035, 8.805, 23.451], [1.891, 7.038, 19.926], [1.783, 1.804, 23.45], [4.72, 8.793, 18.405], [0.531, 5.306, 21.863], [4.23, 7.295, 16.43], [0.713, 8.759, 19.655], [4.623, 7.053, 20.237], [3.254, 1.807, 22.061], [8.505, 8.805, 22.061], [8.503, 5.307, 22.06], [5.734, 8.806, 16.55], [7.207, 3.515, 20.048], [4.705, 1.723, 18.37], [6.96, 7.196, 16.255], [8.182, 3.557, 23.877], [5.781, 1.798, 21.868], [3.376, 7.072, 18.502], [0.531, 1.797, 21.866], [3.427, 3.572, 18.399], [9.821, 8.986, 18.104], [7.034, 1.804, 23.452], [6.079, 8.825, 19.847], [3.349, 0.037, 18.457], [0.739, 5.33, 19.645], [0.83, 1.832, 19.691], [8.608, 3.526, 18.572], [4.368, 3.557, 22.354], [6.049, 1.795, 19.823], [2.931, 7.056, 23.875], [5.782, 8.804, 21.867], [9.857, 0.058, 20.215], [9.62, 0.057, 22.348], [7.034, 5.306, 23.452], [3.254, 8.806, 22.06], [0.491, 3.558, 23.819], [4.369, 7.058, 22.351], [5.741, 0.057, 23.823], [0.49, 0.056, 23.822], [7.217, 0.098, 20.091], [8.635, 0.111, 18.619], [2.212, 1.832, 18.079], [9.62, 7.057, 22.348], [2.193, 7.177, 14.755], [0.919, 3.036, 15.245], [0.624, 3.152, 11.799], [4.642, 3.568, 20.148], [6.178, 3.726, 13.977], [4.125, 5.247, 14.318], [9.014, 10.49, 14.623], [5.458, 5.476, 16.185], [5.53, 1.613, 16.339], [2.211, 5.326, 18.044], [4.698, 5.405, 18.3], [7.319, 1.785, 18.005], [8.475, 7.018, 18.026], [4.839, 10.247, 13.063], [4.128, 10.441, 16.53], [2.695, 2.277, 11.537]]}, "structure_after_r2SCAN": {"cell_angstrom": [10.5, 10.5, 29.0], "elements": "O O O O Si O O Si O O O Si O O Si O O Si O O O O O O O O O O Si O Si O Si O O Si O Si O O O O Si O Si O O Si O O Si Si Si O O Si O O O O O Si Si O Si Si O Si Si Si O O O O O O O O O O O Hf Hf O Hf Hf O O O O O O O O O O O O O Hf O Hf O Hf O O O Hf O O O O Hf O O O O O Hf O Hf O Hf Hf Hf Hf Hf Hf Hf Hf O O O Hf Hf O O Hf O O O Hf O Hf Rb Rb O O O O Rb Eu Eu O O O Eu Rb O Eu", "tags": "1011110101001111001100110100100110001000100101010101011100000001010010011121111122212121112221212222221212111222111122121121111121221222222211121111111111111111", "positions_angstrom": [[1.098, 2.05, 9.629], [8.316, 8.392, 5.301], [7.282, 2.198, 12.196], [1.72, 0.348, 12.082], [4.582, 4.001, 13.434], [8.244, 4.718, 12.483], [6.318, 6.711, 5.122], [7.676, 3.379, 13.313], [1.421, 1.264, 5.376], [6.6, 0.732, 10.072], [6.534, 1.057, 5.801], [5.37, 5.598, 5.814], [4.757, 9.31, 10.179], [4.325, 5.078, 9.41], [8.712, 8.79, 11.343], [4.561, 4.223, 11.764], [9.181, 1.003, 5.442], [1.27, 0.757, 8.673], [8.596, 2.871, 14.473], [7.928, 10.066, 12.018], [0.269, 9.429, 5.577], [5.67, 9.144, 5.609], [8.207, 7.393, 12.014], [3.303, 7.457, 8.95], [2.613, 5.385, 7.417], [6.604, 5.625, 10.723], [7.86, 4.992, 7.979], [8.038, 2.604, 7.159], [5.015, 5.46, 10.825], [3.978, 0.631, 5.577], [2.709, 4.539, 6.033], [9.117, 5.973, 10.119], [3.725, 8.083, 10.389], [3.137, 3.019, 6.33], [5.168, 0.045, 7.875], [8.206, 8.943, 8.201], [1.208, 9.94, 9.58], [0.126, 0.5, 5.96], [1.202, 4.577, 5.441], [2.591, 0.856, 7.746], [3.79, 2.59, 13.513], [9.595, 8.329, 7.623], [6.825, 8.054, 5.884], [4.449, 6.921, 11.268], [2.78, 1.459, 6.245], [4.031, 1.303, 10.121], [8.992, 4.563, 5.639], [8.06, 5.888, 11.377], [10.44, 6.802, 5.649], [9.253, 1.316, 10.698], [10.389, 5.257, 6.122], [1.262, 9.616, 11.181], [3.793, 6.082, 8.258], [10.316, 8.953, 11.6], [9.428, 3.546, 9.567], [7.733, 1.005, 11.204], [3.939, 5.173, 5.145], [8.042, 10.459, 7.636], [7.034, 8.044, 7.513], [0.086, 0.824, 7.572], [4.993, 6.322, 7.215], [9.786, 8.22, 6.007], [7.77, 4.099, 6.629], [8.271, 8.84, 9.789], [9.235, 4.966, 8.848], [5.102, 0.295, 9.507], [6.305, 4.276, 5.97], [5.329, 0.082, 6.252], [10.282, 2.584, 10.521], [7.97, 1.132, 6.524], [10.423, 5.112, 7.756], [2.426, 8.457, 11.294], [9.794, 5.292, 17.824], [9.767, 3.765, 19.924], [5.647, 7.282, 23.537], [9.81, 7.278, 19.805], [6.994, 7.275, 19.429], [7.087, 9.436, 17.764], [4.535, 0.261, 19.938], [6.368, 10.425, 15.099], [8.41, 2.03, 21.775], [1.69, 9.027, 23.164], [4.276, 0.279, 22.064], [1.742, 0.274, 19.624], [9.524, 3.78, 22.064], [5.966, 5.505, 19.503], [5.688, 5.525, 21.581], [9.767, 2.023, 17.945], [2.083, 8.996, 17.862], [7.137, 5.156, 17.688], [8.089, 7.276, 23.59], [2.837, 0.278, 23.588], [3.161, 5.529, 21.776], [4.179, 3.719, 16.294], [0.396, 7.28, 23.536], [1.777, 3.803, 19.611], [5.647, 3.778, 23.539], [0.439, 9.026, 21.579], [2.838, 3.778, 23.592], [1.689, 5.528, 23.164], [8.088, 0.278, 23.588], [6.942, 9.027, 23.165], [1.792, 7.262, 19.65], [1.69, 2.026, 23.164], [4.614, 8.998, 18.145], [0.438, 5.529, 21.577], [4.151, 7.526, 16.157], [0.626, 8.991, 19.386], [4.52, 7.281, 19.968], [3.16, 2.029, 21.775], [8.412, 9.027, 21.775], [8.409, 5.529, 21.774], [5.648, 9.026, 16.311], [7.106, 3.736, 19.787], [4.599, 1.959, 18.111], [6.897, 7.462, 15.964], [8.088, 3.78, 23.591], [5.688, 2.02, 21.582], [3.279, 7.3, 18.261], [0.437, 2.019, 21.58], [3.335, 3.793, 18.17], [9.738, 9.261, 17.836], [6.94, 2.026, 23.166], [5.974, 9.053, 19.582], [3.258, 0.257, 18.202], [0.65, 5.547, 19.378], [0.732, 2.047, 19.435], [8.505, 3.732, 18.325], [4.275, 3.779, 22.068], [5.948, 2.018, 19.558], [2.838, 7.278, 23.589], [5.688, 9.026, 21.581], [9.77, 0.288, 19.948], [9.526, 0.279, 22.062], [6.94, 5.528, 23.166], [3.16, 9.028, 21.774], [0.397, 3.78, 23.533], [4.276, 7.28, 22.065], [5.648, 0.279, 23.537], [0.396, 0.278, 23.536], [7.114, 0.326, 19.842], [8.527, 0.343, 18.388], [2.111, 2.048, 17.829], [9.526, 7.279, 22.062], [2.082, 7.123, 14.544], [0.831, 3.268, 15.514], [0.561, 3.177, 11.771], [4.556, 3.789, 19.884], [6.167, 3.782, 13.945], [4.097, 5.372, 14.052], [9.013, 10.618, 14.675], [5.424, 5.69, 15.963], [5.447, 1.858, 16.036], [2.106, 5.552, 17.785], [4.588, 5.625, 18.066], [7.23, 2.008, 17.768], [8.42, 7.246, 17.753], [4.642, 10.211, 13.049], [4.055, 10.644, 16.282], [2.668, 2.312, 11.557]]}, "run_times": ["melt and quench of 2 cells with the learned potential PET-MAD, 64 runs (160 atoms): 1,997 to 6,272 s each on 4 vCPUs (AMD EPYC, Intel Xeon).", "r²SCAN relaxation in VASP, 124 runs (160 atoms): 859 to 5,820 s each on 16 vCPUs (AMD EPYC, Intel Xeon).", "HSE06 single point in VASP, 4 runs (160 atoms): 1,174 to 1,704 s each on 16 vCPUs (AMD EPYC).", "r²SCAN relaxation in VASP, with no result as it passed its time limit: 24,004 s on 16 vCPUs (AMD EPYC)."]}